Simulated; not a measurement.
{"formula": "LuMn4Al8", "space_group": "I4/mmm", "property": "altermagnetism and spin splitting", "method": {"name": "r²SCAN", "program": "dft", "known_error": "Its classing of a given order agreed with a second analysis for all 137 antiferromagnets in our tests, so it is as sure as the calculated order and structure."}, "notes": ["The remaining notes are on the crystal's structure and ground state.", "A non-collinear magnetic order, of which none was calculated, may be lower.", "r²SCAN can give a metal moments that are too large, or that the real one lacks, and can choose the wrong order."], "caution": "The crystal's structure or ground state is in some doubt; see the notes after the results.", "structure": {"cell": {"a": 8.835, "c": 5.066}, "sites": [["Lu", "2a", 0, 0, 0], ["Mn", "8f", 0.25, 0.25, 0.25], ["Al", "8i", 0.3405, 0, 0], ["Al", "8j", 0.2804, 0.5, 0]], "relaxed_in": "r²SCAN", "starting_structure": "a calculated one from the Materials Project"}, "values": {"is_altermagnet": false, "largest_spin_moment_within_a_sphere_μB": 2.67, "best_other_order_less_best_altermagnet_meV_per_magnetic_atom": -78}, "ground_state": {"method": "r²SCAN", "program": "dft", "energy_above_hull_meV_per_atom": 0, "magnetic_order": "antiferromagnetic"}, "notes_on_the_results": {"notes": ["In the calculated order, spins are opposed in all of the Mn–Mn pairs at 2.53 Å. The real crystal's pattern can be another.", "It isn't an altermagnet, since a translation takes one spin's atoms to the other's, which makes the two spins' bands the same at every k-point. Of the orders that were searched, the best altermagnet lies 78 meV per Mn higher. That compares the best order of each sort on the structure and k-points of the search's rougher runs, and so leaves out what each gains by relaxing.", "The remaining notes are on the crystal's structure and ground state.", "Against the structure on which the magnetic orders were first compared, the lowest one's relaxation strains the crystal by up to 2.5%."]}}